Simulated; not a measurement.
{"formula": "Nb2FeGa3", "space_group": "P6_3/mmc", "property": "magnetic moments under pressure", "method": {"name": "r²SCAN, from cells of slightly less and more volume with the shape and atoms relaxed, at 0 K", "program": "dft", "known_error": "In our tests of r²SCAN on three strongly magnetic metals, the net moment's fall with pressure was within 12% of the measured one in two of them, but three times too small in YFe₂, and in 29 crystals whose d ln m/d ln V was 1 or more, another meta-GGA found no magnetic order in half, and typically differed by a factor of two in the rest."}, "notes": ["The remaining notes are on the crystal's structure and ground state.", "r²SCAN can give a metal moments that are too large, or that the real one lacks, and can choose the wrong order."], "structure": {"cell": {"a": 5.056, "c": 8.025}, "sites": [["Nb", "4f", "1/3", "2/3", 0.0662], ["Fe", "2a", 0, 0, 0], ["Ga", "6h", 0.8312, 0.6624, 0.25]], "relaxed_in": "r²SCAN", "starting_structure": "a calculated one from the Alexandria database"}, "values": {"log_moment_slope_with_log_volume": 1.11, "hydrostatic_bulk_modulus_GPa": 166}, "ground_state": {"method": "r²SCAN", "program": "dft", "energy_above_hull_meV_per_atom": 0, "magnetic_order": "antiferromagnetic"}, "notes_on_the_results": {"notes": ["With 2% less and more volume (steps of 0.02 in ln V), and the shape and atoms relaxed, in the same magnetic order, the pressure changes by +3.47 and −3.18 GPa, which is a bulk modulus of 166 GPa. Each 1% of volume changes a by 0.34% and c by 0.32%.", "The integral of the spin density's size, which is 0.53 μB per atom, changes by −2.27% when squeezed and by +2.17% when stretched, so d ln m/d ln V is 1.11."]}, "run_times": {"this_property": ["r²SCAN relaxation in a fixed cell, 5 runs (12 atoms, 600 k-points, spin-polarised): from 12 s (1 step) to 54 s (2 steps) on 16 vCPUs, summing to 3.1 min."]}}